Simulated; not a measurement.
{"formula": "CdNpTiO6", "space_group": "P-31c", "property": "band gap", "method": {"name": "HSE06, without phonons or spin–orbit coupling", "program": "dft", "known_error": "We have no test on such magnets, and in our tests on four magnetic dioxides of actinides HSE06 missed the measured gap by 0.3 eV on average."}, "notes": ["Spin–orbit coupling, which is left out, splits a partly filled f shell, and may change this gap markedly.", "The remaining notes are on the crystal's structure and ground state.", "A partly filled 5f shell has several states in r²SCAN, and a calculation can end in one that is up to 0.1 eV per atom above the lowest, with another gap and another ranking of the magnetic orders.", "The ground state's moments on neptunium are the spins alone, without the orbital moments that spin–orbit coupling brings. The real moments on neptunium, and their order, may be quite different, or they may vanish.", "r²SCAN puts the filled 5f levels of neptunium too high and the empty ones too low, so the real gap may be much wider than r²SCAN's, as it was by 1.5 to 2 eV in our tests of three dioxides.", "r²SCAN can choose the wrong magnetic order, or give one to a crystal that really has none."], "caution": "The crystal's structure or ground state is in some doubt; see the notes after the results.", "values": {"band_gap_eV": 3.46, "gap_type": "direct", "valence_top_at": "Γ", "conduction_bottom_at": "Γ", "least_direct_gap_eV": 3.46, "band_gap_with_spin_orbit_eV": null}, "structure": {"cell": {"a": 5.372, "c": 9.375}, "sites": [["Cd", "2b", 0, 0, 0], ["Np", "2c", "1/3", "2/3", 0.25], ["Ti", "2d", "2/3", "1/3", 0.25], ["O", "12i", 0.0128, 0.3679, 0.6386]], "relaxed_in": "r²SCAN", "starting_structure": "a calculated one from the Alexandria database"}, "ground_state": {"method": "r²SCAN", "program": "dft", "energy_above_hull_meV_per_atom": 37, "band_gap_eV": 1.73, "band_gap_with_spin_orbit_eV": 1.65, "magnetic_order": "ferromagnetic", "kind_of_order_is_decided_in_this_method": false}, "notes_on_the_results": {"notes": ["Both edges belong to the majority spin.", "HSE06 with spin–orbit coupling isn't set up here for magnets. The change that the coupling makes in r²SCAN would leave a gap of 3.37 eV, but what it does to this partly filled shell there needn't hold in HSE06.", "The remaining notes are on the crystal's structure and ground state.", "The magnetic order is undecided, since the lowest states are too close to rank with confidence.", "The gap depends on the order: in r²SCAN and on the same k-points, another state, with opposed spins and no net moment, has a gap that is 0.07 eV wider."]}, "run_times": {"this_property": ["HSE06 single point with band energies, 2 runs (18 atoms, 48 k-points, bands at 2 k-points, spin-polarised): 2.8 to 3.5 min each on 16 vCPUs (Intel Xeon).", "PBEsol+U single point, 2 runs (18 atoms, 12 k-points, spin-polarised): 9 to 11 s each on 4 vCPUs (Intel Xeon).", "PBEsol+U search for the lowest filling of the orbitals (18 atoms, 12 k-points, spin-polarised, light settings): 1.8 min on 4 vCPUs (Intel Xeon).", "Together these used 1.8 vCPU-hours."]}}